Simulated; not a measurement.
{"series": "Ions by the loss of X from Ge(NMe2)X2, in the gas", "what_changes": "the ligand X", "about": "These values are gathered from the members' own records, and the series may have further members that aren't given here. A pair of members is compared in the methods that have both. The methods disagree on it if two put it in opposite orders, each by more than any stated margin, and it's otherwise too close to tell if one is within that margin. Signs are counted likewise. A percentage is null where the mean size is within the margin. Agreement between methods doesn't show that they're right.", "quantities": [{"quantity": "the threshold at 0 K of dissociative attachment, with the electron on what is lost, in eV", "methods_and_checks": ["A threshold is the least energy that an electron has to bring for the parts at rest, with no barrier or resonance calculated, and a negative one means that the step gives out energy. Single points in PySCF, in a triple-zeta basis with diffuse functions (quadruple zeta for CCSD(T)), on ωB97X-D3(BJ) structures, with a shared spin–orbit shift and, unless the value is vertical, zero-point energy. A member may never have been made. Each ion has the lowest form that any start reached. Other isomers weren't searched for, and may lie lower. Thresholds of attachment aren't checked against measurements."], "members": [{"member": "e⁻ + GeH2(NMe2) → GeH(NMe2) + H⁻ (X = H)", "ωB97M-V": 0.87, "PBE0-D3(BJ)": 1.13, "r²SCAN-D4": 1.14, "B2GP-PLYP-D3(BJ)": 1.11, "CCSD(T)": 0.92}, {"member": "e⁻ + GeMe2(NMe2) → GeMe(NMe2) + CH3⁻ (X = Me)", "ωB97M-V": 1.38, "PBE0-D3(BJ)": 1.6, "r²SCAN-D4": 1.56, "B2GP-PLYP-D3(BJ)": 1.47, "CCSD(T)": 1.38}, {"member": "e⁻ + GeCl2(NMe2) → GeCl(NMe2) + Cl⁻ (X = Cl)", "ωB97M-V": -1.64, "PBE0-D3(BJ)": -1.42, "r²SCAN-D4": -1.37, "B2GP-PLYP-D3(BJ)": -1.57, "CCSD(T)": -1.63}], "agreement": {"margin": 0.05, "all methods": {"on_each_member's_sign": {"agree": 3, "disagree": 0}, "on_each_pair's_order": {"agree": 3, "disagree": 0}}, "PBE0-D3(BJ) against ωB97M-V": {"on_each_member's_sign": {"agree": 3, "disagree": 0}, "on_each_pair's_order": {"agree": 3, "disagree": 0}, "mean_difference": 0.233, "mean_absolute_difference_as_percent_of_the_mean_size": 18.0, "mean_absolute_difference_in_changes_between_members_as_percent_of_their_mean_size": 1.3}, "r²SCAN-D4 against ωB97M-V": {"on_each_member's_sign": {"agree": 3, "disagree": 0}, "on_each_pair's_order": {"agree": 3, "disagree": 0}, "mean_difference": 0.24, "mean_absolute_difference_as_percent_of_the_mean_size": 18.5, "mean_absolute_difference_in_changes_between_members_as_percent_of_their_mean_size": 3.0}, "B2GP-PLYP-D3(BJ) against ωB97M-V": {"on_each_member's_sign": {"agree": 3, "disagree": 0}, "on_each_pair's_order": {"agree": 3, "disagree": 0}, "mean_difference": 0.133, "mean_absolute_difference_as_percent_of_the_mean_size": 10.3, "mean_absolute_difference_in_changes_between_members_as_percent_of_their_mean_size": 5.6}, "CCSD(T) against ωB97M-V": {"on_each_member's_sign": {"agree": 3, "disagree": 0}, "on_each_pair's_order": {"agree": 3, "disagree": 0}, "mean_difference": 0.02, "mean_absolute_difference_as_percent_of_the_mean_size": 1.5, "mean_absolute_difference_in_changes_between_members_as_percent_of_their_mean_size": 1.7}}}, {"quantity": "the threshold at 0 K of dissociative ionisation, in eV", "methods_and_checks": ["A threshold is the least energy that an electron has to bring for the parts at rest, with no barrier or resonance calculated, and a negative one means that the step gives out energy. Single points in PySCF, in a triple-zeta basis with diffuse functions (quadruple zeta for CCSD(T)), on ωB97X-D3(BJ) structures, with a shared spin–orbit shift and, unless the value is vertical, zero-point energy. A member may never have been made. Each ion has the lowest form that any start reached. Other isomers weren't searched for, and may lie lower. The check that follows covers only the members that are marked as within it. On 16 measured thresholds of dissociative ionisation (of halomethanes, three hydrides and three carbonyls), ωB97M-V is off by a mean of 0.25 eV (2.1%), which passes the limit of 3% that was set beforehand, as do its trends."], "members": [{"member": "e⁻ + GeH2(NMe2) → GeH(NMe2)⁺ + H + 2 e⁻ (X = H)", "ωB97M-V": 9.97, "PBE0-D3(BJ)": 9.93, "r²SCAN-D4": 10.0, "B2GP-PLYP-D3(BJ)": 9.85, "CCSD(T)": 9.98}, {"member": "e⁻ + GeMe2(NMe2) → GeMe(NMe2)⁺ + CH3 + 2 e⁻ (X = Me)", "ωB97M-V": 9.29, "PBE0-D3(BJ)": 9.25, "r²SCAN-D4": 9.13, "B2GP-PLYP-D3(BJ)": 9.19, "CCSD(T)": 9.31}, {"member": "e⁻ + GeCl2(NMe2) → GeCl(NMe2)⁺ + Cl + 2 e⁻ (X = Cl)", "ωB97M-V": 10.27, "PBE0-D3(BJ)": 10.35, "r²SCAN-D4": 10.42, "B2GP-PLYP-D3(BJ)": 10.35, "CCSD(T)": 10.41}], "agreement": {"margin": 0.05, "all methods": {"on_each_member's_sign": {"agree": 3, "disagree": 0}, "on_each_pair's_order": {"agree": 3, "disagree": 0}}, "PBE0-D3(BJ) against ωB97M-V": {"on_each_member's_sign": {"agree": 3, "disagree": 0}, "on_each_pair's_order": {"agree": 3, "disagree": 0}, "mean_difference": 0.0, "mean_absolute_difference_as_percent_of_the_mean_size": 0.5, "mean_absolute_difference_in_changes_between_members_as_percent_of_their_mean_size": 12.2}, "r²SCAN-D4 against ωB97M-V": {"on_each_member's_sign": {"agree": 3, "disagree": 0}, "on_each_pair's_order": {"agree": 3, "disagree": 0}, "mean_difference": 0.00667, "mean_absolute_difference_as_percent_of_the_mean_size": 1.2, "mean_absolute_difference_in_changes_between_members_as_percent_of_their_mean_size": 31.6}, "B2GP-PLYP-D3(BJ) against ωB97M-V": {"on_each_member's_sign": {"agree": 3, "disagree": 0}, "on_each_pair's_order": {"agree": 3, "disagree": 0}, "mean_difference": -0.0467, "mean_absolute_difference_as_percent_of_the_mean_size": 1.0, "mean_absolute_difference_in_changes_between_members_as_percent_of_their_mean_size": 20.4}, "CCSD(T) against ωB97M-V": {"on_each_member's_sign": {"agree": 3, "disagree": 0}, "on_each_pair's_order": {"agree": 3, "disagree": 0}, "mean_difference": 0.0567, "mean_absolute_difference_as_percent_of_the_mean_size": 0.6, "mean_absolute_difference_in_changes_between_members_as_percent_of_their_mean_size": 13.3}}}, {"quantity": "the threshold at 0 K of dissociative attachment, with the electron on what remains, in eV", "methods_and_checks": ["A threshold is the least energy that an electron has to bring for the parts at rest, with no barrier or resonance calculated, and a negative one means that the step gives out energy. Single points in PySCF, in a triple-zeta basis with diffuse functions (quadruple zeta for CCSD(T)), on ωB97X-D3(BJ) structures, with a shared spin–orbit shift and, unless the value is vertical, zero-point energy. A member may never have been made. Each ion has the lowest form that any start reached. Other isomers weren't searched for, and may lie lower. Thresholds of attachment aren't checked against measurements."], "members": [{"member": "e⁻ + GeH2(NMe2) → GeH(NMe2)⁻ + H (X = H)", "ωB97M-V": 1.41, "PBE0-D3(BJ)": 1.38, "r²SCAN-D4": 1.42, "B2GP-PLYP-D3(BJ)": 1.43, "CCSD(T)": 1.41}, {"member": "e⁻ + GeMe2(NMe2) → GeMe(NMe2)⁻ + CH3 (X = Me)", "ωB97M-V": 1.39, "PBE0-D3(BJ)": 1.39, "r²SCAN-D4": 1.23, "B2GP-PLYP-D3(BJ)": 1.4, "CCSD(T)": 1.36}, {"member": "e⁻ + GeCl2(NMe2) → GeCl(NMe2)⁻ + Cl (X = Cl)", "ωB97M-V": 1.4, "PBE0-D3(BJ)": 1.52, "r²SCAN-D4": 1.59, "B2GP-PLYP-D3(BJ)": 1.45, "CCSD(T)": 1.37}], "agreement": {"margin": 0.05, "all methods": {"on_each_member's_sign": {"agree": 3, "disagree": 0}, "on_each_pair's_order": {"agree": 0, "disagree": 0, "too_close_to_tell": 3}}, "PBE0-D3(BJ) against ωB97M-V": {"on_each_member's_sign": {"agree": 3, "disagree": 0}, "on_each_pair's_order": {"agree": 0, "disagree": 0, "too_close_to_tell": 3}, "mean_difference": 0.03, "mean_absolute_difference_as_percent_of_the_mean_size": 3.6, "mean_absolute_difference_in_changes_between_members_as_percent_of_their_mean_size": null}, "r²SCAN-D4 against ωB97M-V": {"on_each_member's_sign": {"agree": 3, "disagree": 0}, "on_each_pair's_order": {"agree": 0, "disagree": 0, "too_close_to_tell": 3}, "mean_difference": 0.0133, "mean_absolute_difference_as_percent_of_the_mean_size": 8.6, "mean_absolute_difference_in_changes_between_members_as_percent_of_their_mean_size": null}, "B2GP-PLYP-D3(BJ) against ωB97M-V": {"on_each_member's_sign": {"agree": 3, "disagree": 0}, "on_each_pair's_order": {"agree": 0, "disagree": 0, "too_close_to_tell": 3}, "mean_difference": 0.0267, "mean_absolute_difference_as_percent_of_the_mean_size": 1.9, "mean_absolute_difference_in_changes_between_members_as_percent_of_their_mean_size": null}, "CCSD(T) against ωB97M-V": {"on_each_member's_sign": {"agree": 3, "disagree": 0}, "on_each_pair's_order": {"agree": 0, "disagree": 0, "too_close_to_tell": 3}, "mean_difference": -0.02, "mean_absolute_difference_as_percent_of_the_mean_size": 1.4, "mean_absolute_difference_in_changes_between_members_as_percent_of_their_mean_size": null}}}]}